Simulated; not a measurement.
{"formula": "Ga2Te3", "space_group": "Cc", "property": "surface energy and band edges", "of": {"face": "(1 1 0)", "terminations": ["Te, with Te at 0.99 Å and Ga at 1.41 Å beneath it as cut", "Te, with Ga at 0.75 Å beneath it as cut"]}, "method": {"name": "r²SCAN+rVV10 on a slab, with HSE06 for the band edges that are marked so", "program": "dft", "known_error": "We haven't tested such a face's values against measurement."}, "notes": ["The surface stress is rough: in our test on one face of a metal, it went from 0.8 to 1.9 N/m with the mesh and the thickness.", "The cut breaks 3.9 Ga–Te (2.57 to 2.68 Å) bonds per nm², for the two new faces together.", "The slab's two sides differ, so its energy and stress are their means, and any pair of numbers is in the order of the terminations.", "The slab is bare and stoichiometric. A learned potential (PET-OMat) chose its cut and starting positions, from which r²SCAN+rVV10 relaxed it, with its middle held. A reconstruction may have been missed.", "The remaining notes are on the crystal's structure and ground state.", "Without spin–orbit coupling, a narrow gap in r²SCAN+rVV10 of a compound of Sb, Te, Hg or Tl can be too wide as well as too narrow.", "With spin–orbit coupling a gap in r²SCAN+rVV10 is usually too narrow, so it needn't be nearer the real one than the gap without."], "caution": "Some of these results are doubtful; see the notes after them.", "values": {"mean_surface_energy_J_per_m2": 0.52, "ionisation_energy_eV": null, "electron_affinity_eV": null, "mean_tensile_surface_stress_averaged_over_directions_N_per_m": 0.3, "outer_atoms_move_out_from_slab_middle_A": [{"Te": -0.01}, {"Te": 0.12}]}, "structure": {"cell": {"a": 7.231, "b": 12.634, "c": 7.21, "beta": 108.83}, "sites": [["Ga", "4a", 0, 0.0866, 0], ["Ga", "4a", 0.0283, 0.2497, 0.5032], ["Te", "4a", 0.1275, 0.4176, 0.3581], ["Te", "4a", 0.1384, 0.2637, 0.8915], ["Te", "4a", 0.1697, 0.0772, 0.3873]], "relaxed_in": "r²SCAN+rVV10", "starting_structure": "a calculated one from the Materials Project", "slab": {"atoms": 80, "thickness_A": 24.1, "surface_cell": {"a": 7.28, "b": 14.42, "gamma": 80.8}}}, "ground_state": {"method": "r²SCAN+rVV10", "program": "dft", "energy_above_hull_meV_per_atom": 0, "magnetic_order": "none"}, "notes_on_the_results": {"notes": ["Once relaxed, the slab seems to have an electric field inside, which tilts its levels from one face to the other. So its levels are unreliable, and aren't given as values.", "Relaxing forms new Ga–Te bonds of 2.67 Å in place of severed ones.", "It moves Te atoms by up to 2.4 Å, so the values are of a face that has rearranged, and may no longer end as it was cut.", "The slab has no gap, because its faces have states of their own or charge passes between them. Moments or a larger reconstruction could open a gap and lower the energy.", "The values leave out spin–orbit coupling, which takes the crystal's gap from 0.94 to 0.78 eV, and can move both band edges.", "Another cut of this face gives 0.54 J/m², as the mean of its two sides."]}, "run_times": {"this_property": ["The learned potential PET-OMat, first guess at the structure, which DFT may not use (10 atoms): 7 s on 4 vCPUs (AMD EPYC).", "The learned potential PET-OMat, screening and relaxations of candidate slabs, 3 runs (at most 128 atoms): from 53 s (1 face) to 4.4 min (14 faces) on 16 vCPUs (AMD EPYC), summing to 8.1 min.", "r²SCAN+rVV10 relaxation in a fixed cell, 11 runs (cell with vacuum): from 29 s (20 atoms, 9 k-points, 5 steps) to 6.0 min (80 atoms, 15 k-points, 6 steps) on 16 vCPUs (AMD EPYC), summing to 21 min.", "r²SCAN+rVV10 single point, 22 runs: from 12 s (20 atoms, 9 k-points, cell with vacuum) to 6.7 min (80 atoms, 32 k-points, cell with vacuum) on 16 vCPUs, summing to 36 min.", "r²SCAN+rVV10 single point, 6 runs: from 14 s (10 atoms, 36 k-points) to 40 s (20 atoms, 9 k-points, cell with vacuum) on 4 vCPUs (AMD EPYC), summing to 2.6 min.", "r²SCAN+rVV10 single point with band energies (30 atoms, 16 k-points, bands at 20 k-points, cell with vacuum): 68 s on 16 vCPUs (AMD EPYC).", "r²SCAN+rVV10 single point with band energies, 2 runs (10 atoms, bands at 1 k-point): 12 s (3×3×3 k-mesh) and 18 s (60 k-points) on 4 vCPUs (AMD EPYC).", "HSE06 single point with band energies (10 atoms, 60 k-points, bands at 5 k-points): 67 s on 16 vCPUs (AMD EPYC).", "HSE06 single point, 3 runs (9 k-points, cell with vacuum): from 5.4 min (20 atoms) to 22 min (30 atoms) on 16 vCPUs (AMD EPYC), summing to 38 min.", "HSE06 single point (60 atoms, 6 k-points, cell with vacuum): 37 min on 32 vCPUs (AMD EPYC).", "Together these used 48 vCPU-hours.", "These runs were for 5 cuts of its faces together."]}}